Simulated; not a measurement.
{"material": "amorphous SiO₂/largely crystalline HfO₂ with an oxide layer of 50% Al and 50% La", "family": "dipole layers between amorphous silica and largely crystalline hafnia", "design": {"dopant": "Al", "codopant": "La", "share": 50}, "added_cations_1e14_per_cm2": {"Al": 3.63, "La": 3.63}, "method": "Learned potentials made this structure. NEP89 quenched the two films, and PET-MAD relaxed them, and then, with every mass set to 25 u, melted the middle of the stack at 5000 K, held it at 3200 K for 4.5 ps, cooled it to 1400 K in 9 ps and then to 100 K, and relaxed it. r²SCAN at 500 eV (PAW, Γ point, dipole correction) then relaxed it for up to 12 steps, towards 0.12 eV/Å. Atoms tagged 0 stayed where the potentials put them, and those tagged 2 moved as one body. The undoped stacks' and crystalline oxides' values were calculated beforehand in the DFT code, with the same PAW files. A threshold shift is the vacuum step of a blank, which is the same stack with a layer of HfO₂, less this stack's.", "check_against_measurements": "This method missed its check: for six elements, differences between mean shifts were 0.32 V off, where 0.25 was allowed and predicting no change gives 0.44. That supports a large change's direction, and not its size. The other quantities are unchecked. Measured with Al alone, in other stacks: +40 mV for each 10¹⁴/cm² (Suarez-Segovia et al., IEEE Electron Device Letters), and +0.12 V for 0.56 nm of its oxide (Zheng et al., IEEE Transactions on Electron Devices, 2022).", "limits": "There is no silicon channel, gate metal or fixed charge, and the layer was put at the interface by hand. The potentials have no explicit long-range electrostatics. PET-MAD's energies favour large dipoles more than r²SCAN's do, so it probably exaggerates differences between layers. The slab's free faces can set its gap. The melt's height is fixed by an assumed volume for each oxide, which the added thickness mostly repeats.", "note": "This is one small glass. Its step scatters from glass to glass by 0.6 to 1.2 V, depending on the layer, so only the mean of many is a prediction. A state's shares are as the DFT code divides it among the atoms, and another division would give other shares.", "zero_of_the_shifts": "The blank only adds HfO₂ to HfO₂, which should shift nothing, yet its vacuum step lies 0.26 ± 0.05 V from that of the stack with no layer, for an unknown cause. So the zero of these shifts is unsure by about that much, and those from the blank were mostly more negative than the measured ones.", "threshold_shift_of_all_cells_V": {"mean": -0.405, "standard_error": 0.08, "cells": 128, "mean_from_the_stack_with_no_layer": -0.14}, "r2SCAN": {"vacuum_step_hafnia_less_silica_eV": -0.373, "slab_gap_eV": 4.159, "highest_filled_state_shares": {"Si": 0.0, "O": 0.94, "Hf": 0.02, "Al": 0.02, "La": 0.02}, "lowest_empty_state_shares": {"Si": 0.15, "O": 0.55, "Hf": 0.05, "Al": 0.01, "La": 0.24}, "threshold_shift_V": -1.153, "largest_force_left_eV_per_angstrom": 0.075, "dopants": {"Al": {"effective_coordination_number": 3.98, "oxygen_bond_angstrom": 1.769, "share_of_its_oxygens_on_Si": 0.64, "share_of_its_oxygens_on_Hf": 0.21}, "La": {"effective_coordination_number": 4.72, "oxygen_bond_angstrom": 2.376, "share_of_its_oxygens_on_Si": 0.56, "share_of_its_oxygens_on_Hf": 0.28}}, "Si_O_Si_bridges": 40, "oxygens_on_one_Si": 16, "O_O_bonds": 0}, "structure_from_the_learned_potentials": {"cell_angstrom": [10.5, 10.5, 29.0], "elements": "Si Si O O Si O Si O Si Si O O O O O O Si O O Si O O Si O O O O O Si O O O O Si O O Si Si O O Si O Si Si O O Si Si O O O O O O Si O O O O O O O Si O O Si O Si Si O O Si O O O Hf Hf O Hf Hf O Hf Hf O O O O O O Hf O O O O O O O O O Hf Hf O O O Hf Hf O O O Hf O O O O Hf O Hf O O Hf Hf O Hf Hf Hf Hf O O O O O Hf O Hf O O O O O Hf O O O Hf O O Al Al O Al O O O O O La O La La O Al O La O", "tags": "10101111000111100010000110110000000110011110001110101001110001100001000111221222111212212211122122212112111212222121112212112121112222112121112211111111111111111111", "positions_angstrom": [[0.875, 3.12, 12.149], [3.743, 7.962, 6.31], [10.464, 8.171, 17.77], [6.683, 7.696, 8.205], [3.19, 6.998, 13.284], [1.214, 7.963, 9.517], [2.441, 1.446, 10.467], [2.709, 5.618, 9.372], [7.82, 4.75, 7.363], [2.595, 2.684, 7.64], [5.491, 1.182, 6.477], [9.218, 1.979, 15.746], [6.322, 4.924, 12.226], [3.459, 0.761, 14.99], [6.427, 10.082, 10.492], [7.615, 5.301, 8.882], [2.109, 6.927, 8.62], [10.08, 1.79, 8.476], [6.332, 6.875, 10.59], [6.416, 6.373, 9.09], [4.412, 10.348, 8.439], [3.906, 3.559, 7.959], [4.159, 0.345, 6.902], [8.76, 1.056, 10.692], [4.609, 6.757, 12.522], [9.396, 4.462, 7.2], [6.244, 2.448, 11.786], [3.984, 0.879, 10.624], [6.806, 7.455, 6.594], [1.114, 6.364, 7.488], [6.284, 1.548, 8.973], [2.072, 2.208, 9.076], [2.573, 7.153, 5.458], [4.028, 4.717, 9.08], [5.128, 5.672, 8.427], [10.444, 2.918, 10.759], [10.066, 7.977, 9.777], [6.64, 1.864, 7.408], [7.368, 5.939, 6.338], [2.29, 2.456, 11.731], [9.858, 2.932, 14.647], [0.737, 4.687, 12.426], [7.989, 10.125, 11.116], [9.496, 8.738, 6.666], [3.752, 9.564, 6.01], [1.523, 3.654, 6.966], [3.164, 10.306, 16.208], [10.224, 1.449, 10.05], [4.49, 4.083, 10.509], [0.493, 5.216, 5.27], [7.787, 10.065, 12.702], [6.892, 3.44, 7.131], [0.071, 2.24, 13.253], [9.544, 8.254, 8.227], [1.056, 6.641, 5.896], [9.954, 6.725, 10.834], [9.104, 9.093, 10.527], [1.031, 0.538, 10.485], [3.296, 7.754, 7.875], [2.926, 1.389, 6.749], [8.011, 1.134, 7.01], [8.667, 3.796, 13.917], [5.193, 3.693, 11.951], [10.473, 7.84, 5.713], [5.292, 7.533, 5.978], [9.605, 1.288, 6.982], [10.063, 10.273, 6.6], [5.305, 0.448, 9.677], [0.107, 3.94, 6.262], [7.954, 8.522, 6.123], [10.096, 2.412, 5.874], [6.151, 6.572, 12.179], [3.158, 9.53, 19.736], [8.316, 9.62, 19.365], [1.783, 4.105, 21.913], [8.503, 0.604, 23.295], [4.378, 4.033, 19.512], [4.501, 7.61, 21.719], [3.256, 0.606, 23.304], [5.917, 2.356, 22.194], [0.382, 0.69, 18.165], [0.23, 8.068, 15.718], [6.84, 5.874, 18.447], [9.754, 4.108, 21.708], [2.888, 4.022, 17.749], [9.753, 0.607, 21.712], [4.552, 2.359, 23.671], [8.483, 2.306, 19.362], [4.502, 0.61, 21.716], [0.67, 5.856, 22.194], [2.465, 7.58, 18.32], [5.571, 4.296, 17.892], [9.051, 8.696, 15.035], [9.751, 7.607, 21.709], [1.782, 7.608, 21.914], [6.197, 9.238, 14.8], [9.8, 2.359, 23.668], [7.36, 9.357, 23.718], [7.36, 5.852, 23.723], [6.596, 9.161, 18.311], [5.917, 9.356, 22.196], [8.23, 4.502, 17.871], [5.65, 9.343, 20.061], [2.11, 2.356, 23.73], [1.586, 9.426, 18.412], [9.568, 0.701, 19.683], [3.129, 5.681, 19.749], [2.111, 9.357, 23.729], [0.346, 9.309, 20.07], [3.255, 7.606, 23.306], [7.032, 0.606, 21.903], [4.502, 4.114, 21.719], [1.782, 0.606, 21.916], [5.93, 0.537, 18.064], [0.669, 2.356, 22.198], [5.597, 2.377, 20.088], [9.403, 7.682, 19.474], [5.64, 5.742, 20.104], [9.801, 9.352, 23.669], [8.506, 7.603, 23.295], [9.4, 4.174, 19.52], [7.359, 2.354, 23.717], [4.485, 0.698, 19.539], [4.02, 7.571, 19.666], [0.668, 9.355, 22.197], [1.668, 5.67, 18.246], [7.032, 4.106, 21.904], [0.214, 6.752, 14.001], [8.31, 5.94, 19.922], [4.363, 3.414, 13.265], [7.029, 7.604, 21.911], [3.255, 4.106, 23.305], [9.801, 5.854, 23.666], [8.505, 4.104, 23.293], [0.33, 6.02, 19.805], [2.922, 0.657, 17.667], [4.552, 5.857, 23.68], [3.132, 2.291, 19.669], [2.109, 5.857, 23.725], [1.618, 2.372, 18.38], [0.392, 3.994, 18.175], [5.911, 2.53, 15.408], [4.554, 9.359, 23.675], [5.915, 5.854, 22.202], [1.112, 6.255, 16.343], [5.349, 6.458, 15.671], [7.666, 8.765, 13.956], [4.904, 8.127, 15.362], [2.077, 7.232, 12.152], [0.533, 6.46, 12.228], [2.781, 5.653, 14.178], [0.471, 2.354, 20.109], [5.416, 7.495, 18.263], [1.676, 9.491, 16.206], [7.917, 7.571, 17.991], [8.278, 3.589, 11.832], [3.469, 8.205, 14.306], [5.397, 1.076, 13.85], [4.477, 4.431, 15.543], [0.594, 3.827, 15.192], [1.123, 5.405, 14.768], [4.298, 9.229, 16.64], [7.373, 2.44, 17.115], [7.26, 7.312, 13.025]]}, "structure_after_r2SCAN": {"cell_angstrom": [10.5, 10.5, 29.0], "elements": "Si Si O O Si O Si O Si Si O O O O O O Si O O Si O O Si O O O O O Si O O O O Si O O Si Si O O Si O Si Si O O Si Si O O O O O O Si O O O O O O O Si O O Si O Si Si O O Si O O O Hf Hf O Hf Hf O Hf Hf O O O O O O Hf O O O O O O O O O Hf Hf O O O Hf Hf O O O Hf O O O O Hf O Hf O O Hf Hf O Hf Hf Hf Hf O O O O O Hf O Hf O O O O O Hf O O O Hf O O Al Al O Al O O O O O La O La La O Al O La O", "tags": "10101111000111100010000110110000000110011110001110101001110001100001000111221222111212212211122122212112111212222121112212112121112222112121112211111111111111111111", "positions_angstrom": [[0.832, 3.152, 12.125], [3.743, 7.962, 6.31], [10.287, 8.346, 17.579], [6.683, 7.696, 8.205], [3.141, 7.062, 13.155], [1.212, 7.985, 9.489], [2.409, 1.438, 10.468], [2.706, 5.615, 9.369], [7.82, 4.75, 7.363], [2.595, 2.684, 7.64], [5.491, 1.182, 6.477], [9.243, 2.067, 15.777], [6.343, 4.91, 12.191], [3.164, 0.97, 14.734], [6.409, 10.052, 10.439], [7.615, 5.301, 8.882], [2.109, 6.927, 8.62], [10.08, 1.79, 8.476], [6.322, 6.891, 10.58], [6.416, 6.373, 9.09], [4.412, 10.348, 8.439], [3.906, 3.559, 7.959], [4.159, 0.345, 6.902], [8.727, 1.055, 10.668], [4.52, 6.62, 12.406], [9.396, 4.462, 7.2], [6.176, 2.429, 11.829], [3.96, 0.883, 10.622], [6.806, 7.455, 6.594], [1.114, 6.364, 7.488], [6.284, 1.548, 8.973], [2.072, 2.208, 9.076], [2.573, 7.153, 5.458], [4.028, 4.717, 9.08], [5.128, 5.672, 8.427], [10.395, 2.937, 10.744], [10.065, 7.991, 9.757], [6.64, 1.864, 7.408], [7.368, 5.939, 6.338], [2.227, 2.441, 11.732], [9.87, 3.028, 14.69], [0.725, 4.721, 12.389], [7.959, 10.12, 11.076], [9.496, 8.738, 6.666], [3.752, 9.564, 6.01], [1.523, 3.654, 6.966], [2.917, 10.536, 15.983], [10.192, 1.46, 10.049], [4.507, 4.057, 10.472], [0.493, 5.216, 5.27], [7.707, 10.094, 12.65], [6.892, 3.44, 7.131], [-0.07, 2.335, 13.217], [9.544, 8.254, 8.227], [1.056, 6.641, 5.896], [9.924, 6.712, 10.748], [9.101, 9.1, 10.52], [0.993, 0.541, 10.481], [3.296, 7.754, 7.875], [2.926, 1.389, 6.749], [8.011, 1.134, 7.01], [8.671, 3.956, 14.064], [5.167, 3.717, 11.93], [10.473, 7.84, 5.713], [5.292, 7.533, 5.978], [9.605, 1.288, 6.982], [10.063, 10.273, 6.6], [5.289, 0.456, 9.673], [0.107, 3.94, 6.262], [7.954, 8.522, 6.123], [10.096, 2.412, 5.874], [6.089, 6.549, 12.149], [2.937, 9.793, 19.504], [8.102, 9.898, 19.104], [1.53, 4.379, 21.663], [8.25, 0.878, 23.044], [4.154, 4.287, 19.282], [4.248, 7.884, 21.469], [3.003, 0.88, 23.054], [5.664, 2.63, 21.944], [0.201, 0.92, 17.953], [0.102, 8.207, 15.558], [6.6, 6.146, 18.126], [9.501, 4.382, 21.458], [2.7, 4.296, 17.558], [9.5, 0.881, 21.462], [4.299, 2.634, 23.42], [8.273, 2.581, 19.125], [4.249, 0.884, 21.466], [0.417, 6.13, 21.944], [2.286, 7.829, 18.081], [5.392, 4.471, 17.671], [8.938, 8.817, 14.904], [9.498, 7.882, 21.459], [1.529, 7.882, 21.664], [6.125, 9.34, 14.826], [9.547, 2.633, 23.418], [7.107, 9.631, 23.468], [7.106, 6.126, 23.473], [6.391, 9.449, 18.049], [5.664, 9.63, 21.946], [8.037, 4.784, 17.595], [5.43, 9.614, 19.8], [1.856, 2.631, 23.48], [1.374, 9.667, 18.216], [9.359, 0.968, 19.443], [2.91, 5.949, 19.565], [1.858, 9.631, 23.479], [0.11, 9.57, 19.833], [3.002, 7.881, 23.056], [6.779, 0.88, 21.653], [4.249, 4.388, 21.469], [1.529, 0.881, 21.666], [5.726, 0.82, 17.812], [0.416, 2.63, 21.948], [5.362, 2.639, 19.848], [9.148, 7.949, 19.241], [5.41, 6.031, 19.815], [9.548, 9.627, 23.419], [8.253, 7.877, 23.045], [9.161, 4.465, 19.281], [7.106, 2.628, 23.467], [4.27, 0.966, 19.29], [3.828, 7.834, 19.418], [0.415, 9.63, 21.947], [1.46, 5.931, 18.107], [6.779, 4.38, 21.654], [0.094, 6.823, 13.845], [8.053, 6.213, 19.643], [4.226, 3.527, 13.169], [6.776, 7.878, 21.66], [3.002, 4.38, 23.055], [9.548, 6.128, 23.416], [8.252, 4.378, 23.043], [0.087, 6.278, 19.619], [2.709, 0.908, 17.412], [4.299, 6.131, 23.43], [2.903, 2.54, 19.417], [1.856, 6.131, 23.475], [1.386, 2.627, 18.139], [0.185, 4.266, 17.98], [5.784, 2.607, 15.202], [4.301, 9.633, 23.425], [5.662, 6.128, 21.952], [0.927, 6.408, 16.186], [5.234, 6.575, 15.629], [7.528, 8.828, 13.908], [4.779, 8.246, 15.306], [2.025, 7.288, 12.03], [0.497, 6.487, 12.132], [2.669, 5.812, 14.131], [0.248, 2.601, 19.864], [5.197, 7.798, 17.988], [1.471, 9.684, 15.974], [7.699, 7.848, 17.73], [8.267, 3.473, 12.004], [3.513, 8.333, 14.058], [5.2, 1.066, 13.774], [4.308, 4.525, 15.428], [0.685, 3.871, 15.13], [1.004, 5.513, 14.664], [4.071, 9.484, 16.394], [7.234, 2.689, 16.914], [7.102, 7.359, 13.038]]}, "run_times": ["melt and quench of 2 cells with the learned potential PET-MAD, 64 runs (164 atoms): 2,289 to 4,539 s each on 4 vCPUs (AMD EPYC, Intel Xeon).", "r²SCAN relaxation, 128 runs (164 atoms): 127 to 995 s each on 16 vCPUs (AMD EPYC, Intel Xeon).", "HSE06 single point, 4 runs (164 atoms): 463 to 758 s each on 16 vCPUs (AMD EPYC)."]}